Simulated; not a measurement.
{"formula": "CaGaAl", "space_group": "P4/nmm", "property": "Bader charges", "method": {"name": "r²SCAN, with Bader's analysis of the density", "program": "our DFT code", "known_error": "In our tests on over 100 crystals, our DFT code's and VASP's mean charges of an element differed by 0.01 e in the median, and by about 0.3 e at most, in perchlorates, where our DFT code's match a calculation with all the electrons."}, "notes": ["A Bader charge is not an oxidation state: in a salt it's usually smaller, and in an alloy it also counts how the atoms share the space.", "Our own script averages the atoms' charges, and gives any maximum of the density on a bond between two like atoms of a non-metal or metalloid to those atoms.", "Electrons between the atoms, as in an electride, count as an atom's unless the density has a maximum there."], "structure": {"origin_choice": 2, "cell": {"a": 4.24, "c": 7.369}, "sites": [["Ca", "2c", 0.25, 0.25, 0.3323], ["Ga", "2c", 0.25, 0.25, 0.7759], ["Al", "2a", 0.75, 0.25, 0]], "relaxed_in": "r²SCAN", "starting_structure": "a calculated one from the Alexandria database"}, "values": {"mean_charges_e": {"Ca": 1.32, "Ga": -1.9, "Al": 0.58}, "mean_basin_volumes_Å3": {"Ca": 15.6, "Ga": 35.1, "Al": 15.6}}, "ground_state": {"method": "r²SCAN", "program": "our DFT code", "energy_above_hull_meV_per_atom": 7, "magnetic_order": "none"}, "notes_on_the_results": {"notes": ["The remaining notes are on the crystal's structure and ground state.", "Another structure of this formula, one from Alexandria in space group Pnma, lies 6 meV per atom below the crystal."]}, "run_times": {"this_property": ["Our DFT code, r²SCAN single point with Bader charges (6 atoms, 648 k-points): 20 s on 4 vCPUs (Intel Xeon)."]}}